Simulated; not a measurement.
{"material": "amorphous Sb₄₂Ge₁₈Se₄₀", "family": "selector and phase-change alloys", "design": {"base": "Sb", "second": "Ge", "second_percent": 18, "third": "Se", "third_percent": 40, "fourth": null, "fourth_percent": 0}, "nominal_atomic_percent": {"Ge": 18.0, "Sb": 42.0, "Se": 40.0}, "method": "A learned potential (a NEP) cooled 6 melts of about 100 atoms (starting temperature 1200 K) at 0.7 K/ps, under 0.3 GPa, and another, PET-MAD, annealed them. r²SCAN+rVV10 then relaxed each glass's atoms and volume at 0 K. The melts were cooled under a load, which was chosen to bring six trial glasses near their measured densities. So fast a quench leaves more disorder than a real glass has, and the composition may really crystallise or unmix. The cells were relaxed in r²SCAN+rVV10 at one k-point, without spin, first by VASP and then more tightly by our DFT code, which moved a cell's atoms by up to 0.70 Å. The density, the neighbours, the spectrum and HSE06's levels are our DFT code's, of the cells as it left them. The moduli, the formation energy and any dielectric constant are VASP's, of the cells as VASP had left them. A cell counts as relaxed if no force is over 0.15 eV/Å. A learned potential proposes how the ions follow a strain or a field, and directions in which it slides are pinned. That can leave one cell's modulus a fifth too high. The moduli are Voigt's averages, an upper bound. Neighbours are counted within 0.4 Å of the sum of their covalent radii but not across four-membered rings, and their means are over the atoms. The mean bond length averages each kind of bond's median. The formation energy is from the elements' crystals and molecules, whose runs had their own cutoff and k-meshes, with no correction. The electrons' responses are plain r²SCAN's. The spectrum is our DFT code's, of independent electrons on a 2×2×2 mesh, with the empty bands raised by HSE06's shift. Tauc's line is fitted where α is 100,000 to 400,000 per cm. The index is at 1550 nm, from that spectrum alone. The index leaves out the defects' absorption, below the Tauc gap or under 0.25 eV in r²SCAN. A nearly gapless cell's index can be a fifth from the others'. In plain r²SCAN the mean gap of the cells is 0.48 eV at Γ, but 0.26 eV on the spectrum's mesh, so a gap at Γ can overstate a cell's band gap.", "check_against_measurements": {"summary": "Against measurements on chalcogenide films and glasses, this method's mean error, and its root-mean-square error in a change, were: density 3% low and 4% (32 cases, and 1 with no value); Young's modulus 14% low and 20% (32 cases); index 7% high and 11% (18 cases); dielectric constant κ 4% high and 24% (8 cases, and 2 with no value); Tauc gap 22% low and 29% (27 cases). Over amorphous materials of all sorts, they were 1% high and 2% for 50 bond lengths, and 1% high and 13% for 53 coordination numbers. Between like materials the Tauc gap did no better than predicting no change. There were too few cases to judge dielectric constant κ. No formation energy or thermal conductivity was compared. The check didn't have our DFT code's relaxation, spectra and levels, so the errors with those are untested.", "properties": {"density": {"bar": "met", "least_change_taken_as_resolved": "10%"}, "Young's modulus": {"bar": "missed, with an error in a change of 20%, against a bar of 13% and 44% for predicting no change", "least_change_taken_as_resolved": "22%"}, "refractive index": {"bar": "missed, with an error in a change of 11%, against a bar of 3.5% and 22% for predicting no change", "least_change_taken_as_resolved": "13%"}, "mean bond length": {"bar": "missed, with an error in a change of 2.7% among films, against a bar of 2% and 22% for predicting no change", "least_change_taken_as_resolved": "4%"}, "mean coordination number": {"bar": "missed, with an error in a change of 13% (15% among films), against a bar of 10% and 69% for predicting no change", "least_change_taken_as_resolved": "17%"}}, "failed": {"Tauc gap, between like materials": "an error in a change of 29%, against a bar of 9% and 24% for predicting no change"}}, "density_g_per_cm3": {"mean": 5.385, "standard_error": 0.033, "cells": 6}, "youngs_modulus_gpa": null, "refractive_index": {"mean": 4.352, "standard_error": 0.104, "cells": 6}, "tauc_gap_ev": {"mean": 0.601, "standard_error": 0.055, "cells": 6}, "mean_coordination": {"mean": 2.86, "standard_error": 0.017, "cells": 6}, "mean_bond_length_angstrom": {"mean": 2.647, "standard_error": 0.005, "cells": 6}, "formation_energy_ev_per_atom": {"mean": -0.068, "standard_error": 0.001, "cells": 6}, "reuss_lower_bound_on_youngs_modulus_gpa": null, "neighbours": {"Ge": {"Ge": {"number": 0.407, "median_distance_angstrom": 2.503}, "Sb": {"number": 1.074, "median_distance_angstrom": 2.702}, "Se": {"number": 2.315, "median_distance_angstrom": 2.415}}, "Sb": {"Ge": {"number": 0.46, "median_distance_angstrom": 2.702}, "Sb": {"number": 1.627, "median_distance_angstrom": 2.909}, "Se": {"number": 1.052, "median_distance_angstrom": 2.65}}, "Se": {"Ge": {"number": 1.042, "median_distance_angstrom": 2.415}, "Sb": {"number": 1.104, "median_distance_angstrom": 2.65}}}, "spectrum": {"note": "Near and below the gap it includes the defect states that so fast a quench leaves. There one cell's transition can dominate, and so coarse a mesh can exaggerate it. Points that those lowest transitions dominate are left out.", "photon_energy_ev": [0.1, 1.1, 1.6, 2.1, 2.6, 3.1, 3.6], "epsilon_2": [0.0, 6.458, 9.955, 13.398, 14.903, 15.383, 14.897]}, "each_cells_hse06_gap_between_levels_at_gamma_ev": [0.437, 0.64, 0.832, 0.788, 0.696, 0.691], "hse06_shift_of_the_spectrum_ev": 0.268, "each_cells_refractive_index": [4.528, 4.478, 3.849, 4.276, 4.523, 4.459], "notes_on_the_results": {"why_null": "Values of youngs_modulus_gpa and reuss_lower_bound_on_youngs_modulus_gpa that aren't known to be sound are left out.", "remarks": ["Cell 1 gave no response to a field. As VASP had left it, its ε∞ was very uneven or far too large, as a level in the gap can make it, and is left out.", "Cell 2 gave no response to a field. As VASP had left it, its gap in r²SCAN is under 0.25 eV on the spectrum's finer mesh, which is too narrow for a finite field, and its response is left out.", "Cell 3 gave no response to a field. The electrons didn't reach self-consistency.", "Cell 4 gave no response to a field. As VASP had left it, its gap in r²SCAN is under 0.25 eV, which is too narrow for a finite field.", "Cell 4 gave no elastic constants. The learned potential, which proposes the ions' moves, kept sliding into other minima.", "HSE06's highest filled and lowest empty levels at Γ may be a defect's.", "HSE06's shift is how much further apart it puts the six levels on each side of the gap, on average, than r²SCAN does.", "Tauc's line is fitted to the cells' mean r²SCAN spectrum of independent electrons, raised by HSE06's shift, where α is 100,000 to 400,000 cm⁻¹.", "The cells that have a spectrum have a mean density of 5.385 g/cm³.", "These cells' mean spectrum absorbs at the index's wavelength (α is about 40,000 cm⁻¹), so that figure is the real part."]}, "run_times": ["melt and quench on a learned NEP in LAMMPS, and an anneal on PET-MAD-S 1.6, 6 runs (100 atoms): 1,031 to 1,185 s each on 4 vCPUs (AMD EPYC).", "r²SCAN+rVV10 relaxation in our DFT code, 6 runs (100 atoms): 89 to 199 s each on 8 vCPUs (AMD EPYC).", "r²SCAN optical spectrum and HSE06 levels in our DFT code, 6 runs (100 atoms): 112 to 230 s each on 16 vCPUs (AMD EPYC, Intel Xeon)."]}